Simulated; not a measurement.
{"formula": "Ca2RhAuN", "space_group": "P4/mmm", "property": "optical response and colour of a metal", "method": {"name": "r²SCAN", "program": "dft", "known_error": "In our tests on 21 metals, its reflectance near 633 nm missed the measured one by 4 percentage points in the median, but by 19 to 28 in copper, TiN and AuAl₂, and in an earlier test by 38 in VN."}, "notes": ["The spectrum is that of independent particles, without local fields or spin–orbit coupling. The free electrons' damping isn't calculated, but taken as 0.1 eV. The transitions between bands are smeared by 0.1 eV, and their lifetimes, which would smooth peaks and dips, are left out.", "A reflectance is a flat surface's at normal incidence, and the colour is that of its mirror reflection in daylight. They and ε are means over polarisations. The film is free-standing and has that mean ε, and the sunlight is AM1.5G. The sphere is far smaller than the wavelength, and a value for a range is a mean over photon energy.", "r²SCAN puts the filled d bands of Au too high, so any transitions from them begin too low, in a true metal by some tenths of an eV.", "The lowest plasmon is taken as the first energy at which ε₁ rises through zero with an ε₂ under 2, or under 5 if that zero is sharp. The strongest peak of energy loss can lie far higher."], "values": {"unscreened_plasma_energy_of_free_electrons_eV": 4.96, "least_unscreened_plasma_energy_over_polarisations_eV": 2.84, "polarisation_of_plasmon_and_onset": "along c", "lowest_plasmon_eV": 3.16, "interband_onset_eV": null, "width_of_clear_window_above_plasmon_eV": 0.0, "reflectance_percent": {"450 nm": 55, "550 nm": 62, "633 nm": 61, "650 nm": 62}, "permittivity_at_633_nm": {"ε1": -3.7, "ε2": 14}, "interband_ε2": {"0.5 eV": 8.0, "0.75 eV": 6.3, "1 eV": 10, "1.25 eV": 19, "1.5 eV": 20, "2 eV": 13, "3 eV": 5.8, "5 eV": 3.9}, "plasmonic_quality_−ε1/ε2_at_633_nm": 0.26, "colour_CIELAB": {"L*": 83, "a*": -3, "b*": 5, "C*": 6}, "sunlight_absorbed_by_an_opaque_piece_percent": 40, "daylight_through_a_10_nm_film_percent": 32, "width_of_hyperbolic_range_eV": 0.39, "absorption_of_a_small_sphere_in_water_um2_per_um3": {"400 to 700 nm": 30, "700 to 1350 nm": 3.8}, "mean_interband_ε2_from_800_to_2500_nm": 13}, "structure": {"cell": {"a": 5.003, "c": 3.776}, "sites": [["Ca", "2e", 0, 0.5, 0.5], ["Rh", "1a", 0, 0, 0], ["Au", "1c", 0.5, 0.5, 0], ["N", "1b", 0, 0, 0.5]], "relaxed_in": "r²SCAN", "starting_structure": "a calculated one from the Open Quantum Materials Database"}, "ground_state": {"method": "r²SCAN", "program": "dft", "energy_above_hull_meV_per_atom": 0, "magnetic_order": "none"}, "notes_on_the_results": {"notes": ["The free electrons' plasma energy is 4.96 eV (2.8 across c and 7.6 along c). The plasmon is given for light polarised along c, where the crystal conducts best. With the transitions between bands, the lowest plasmon lies at 3.16 eV, where that polarisation's ε₁ rises through zero and ε₂, with the free electrons' part, is 3.0. With such a loss a zero counts only if its width is under a fifth of its energy, and this one's width is 0.50 eV. By axis, the lowest plasmons are: none under 8 eV (a zero at 0.67 eV is too damped) across c and 3.16 eV along c.", "Up to 8 eV, the mean ε₂ of the transitions between bands has local peaks of 21 at 1.4 eV and 4.7 at 5.7 eV. For light polarised along c, the ε₂ of the transitions between bands is already over 1 at 0.3 eV, the lowest energy that is looked at, so no onset is given. It is over 1 at the plasmon, so no clear window, in which it would stay under 1, opens there.", "At 633 nm, by axis, ε is 1.3 + 18i across c and −14 + 5.9i along c. Depending on the polarisation, it reflects 51% across c and 82% along c, a contrast of 31 points.", "Between 0.5 and 5 eV, a small sphere of it in water absorbs with its most prominent peak at 3.56 eV, where its cross-section for each volume is 73 μm² per μm³ and ε is −2.0 + 3.6i for the polarisation that absorbs most. The sphere's plasmon needs ε₁ near −3.5 and a small ε₂.", "From 0.82 eV to 1.21 eV the crystal is hyperbolic: ε₁ is negative for one polarisation and positive for another, and in both larger in size than ε₂. The loss matters least at 1.00 eV, where ε is 17 + 9.3i across c and −48 + 19i along c. Its lower end is set by the positive ε₁, and just beyond it ε is 7.7 + 7.7i across c. Its upper end is set by the positive ε₁, and just beyond it ε is 20 + 21i across c."]}, "run_times": {"this_property": ["r²SCAN single point with independent-particle optics (5 atoms, 576 k-points, 44 empty bands, k·p interpolation between the k-points): 11 min on 4 vCPUs (AMD EPYC)."]}}